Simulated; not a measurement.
{"formula": "MgZnCo4S8", "space_group": "F-43m", "property": "Raman spectrum", "method": {"name": "harmonic modes at Γ, from force constants, Born charges and Raman tensors by perturbation theory in r²SCAN, with Placzek's formula for a powder's areas at 532 nm and 300 K, off resonance", "program": "The DFT code, with our own scripts for the modes, their symmetries and their areas", "known_error": "In our tests on 40 insulators, half of 110 measured Raman lines were met within 1.4%, and nine in ten within 7%; the line of largest area was the one that is measured strongest in 8 of 10 crystals (whose spectra we took from memory), and no efficiency was set against a measured one."}, "notes": ["Strongest means of largest area. Widths aren't calculated, and a narrow line may stand taller.", "Only a few kinds of bond are examined in naming a mode's motion, so it may also stretch others.", "Polar modes are given at their transverse frequencies, with only the Raman area that is scattered within about 15 cm⁻¹ of those. Their longitudinal and oblique waves scatter at other frequencies, and are left out of the lines, the total and the shares.", "Stability away from Γ wasn't calculated."], "caution": "Some of these results are doubtful; see the notes after them.", "structure": {"cell": {"a": 9.672}, "sites": [["Mg", "4a", 0, 0, 0], ["Zn", "4c", 0.25, 0.25, 0.25], ["Co", "16e", 0.6254, 0.6254, 0.6254], ["S", "16e", 0.3898, 0.3898, 0.3898], ["S", "16e", 0.8576, 0.8576, 0.8576]], "relaxed_in": "r²SCAN", "starting_structure": "a calculated one from the Materials Project"}, "values": {"lines_allowed_by_symmetry": 13, "strongest_line_cm-1": 282, "strongest_line_percent_of_area": 58, "strongest_line_efficiency_1e-9_per_cm_per_sr": 5200, "total_efficiency_1e-9_per_cm_per_sr": 8900, "lines": [{"frequency_cm-1": 136, "symmetry": "T2", "area_percent_of_strongest": "<1", "kinetic_energy_and_motion": "Zn 75%"}, {"frequency_cm-1": 191, "symmetry": "T2", "area_percent_of_strongest": 9, "kinetic_energy_and_motion": "Mg 42%, S 37%, Co 21%"}, {"frequency_cm-1": 262, "symmetry": "E", "area_percent_of_strongest": 35, "kinetic_energy_and_motion": "Co 67%, S 33%"}, {"frequency_cm-1": 280, "symmetry": "T2", "area_percent_of_strongest": 3, "kinetic_energy_and_motion": "Co 54%, S 26%"}, {"frequency_cm-1": 282, "symmetry": "E", "area_percent_of_strongest": 100, "kinetic_energy_and_motion": "S 94%"}, {"frequency_cm-1": 315, "symmetry": "A1", "area_percent_of_strongest": 1, "kinetic_energy_and_motion": "Co 92%; stretches Co–S"}, {"frequency_cm-1": 326, "symmetry": "T2", "area_percent_of_strongest": "<1", "kinetic_energy_and_motion": "S 82%"}, {"frequency_cm-1": 332, "symmetry": "E", "area_percent_of_strongest": 8, "kinetic_energy_and_motion": "S 74%, Co 26%; stretches Co–S"}, {"frequency_cm-1": 360, "symmetry": "T2", "area_percent_of_strongest": "<1", "kinetic_energy_and_motion": "S 67%, Co 32%; stretches Co–S"}, {"frequency_cm-1": 372, "symmetry": "T2", "area_percent_of_strongest": 5, "kinetic_energy_and_motion": "S 66%, Co 31%; stretches Co–S"}, {"frequency_cm-1": 383, "symmetry": "A1", "area_percent_of_strongest": 3, "kinetic_energy_and_motion": "S 92%; stretches Zn–S"}, {"frequency_cm-1": 422, "symmetry": "A1", "area_percent_of_strongest": 1, "kinetic_energy_and_motion": "S 100%"}, {"frequency_cm-1": 429, "symmetry": "T2", "area_percent_of_strongest": 7, "kinetic_energy_and_motion": "S 63%, Mg 31%"}], "optical_modes_by_where_symmetry_allows_them": {"Raman": "3A1 + 3E", "Raman and infrared": "7T2", "neither Raman nor infrared": "3T1"}, "mean_electronic_permittivity": 11.34}, "ground_state": {"method": "r²SCAN", "program": "dft", "energy_above_hull_meV_per_atom": 40, "magnetic_order": "none"}, "notes_on_the_results": {"notes": ["For the three strongest lines, the sites with at least 15% of the kinetic energy are: S1 (70%) and S2 (23%) in the E line at 282 cm⁻¹; Co (67%) and S2 (32%) in the E line at 262 cm⁻¹; Mg (42%), S2 (28%) and Co (21%) in the T2 line at 191 cm⁻¹. An element's sites are numbered in the structure's order.", "With a least direct gap of only 1.26 eV in r²SCAN, the Raman strengths are rough, and in our test a gap of 1.2 eV gave ZnO the wrong strongest line. They grow fast as a gap narrows, so any error in the gap shows in them, and a laser of 2.33 eV that is near the real gap, or above it, gives other strengths, by resonance.", "The remaining notes are on the crystal's structure and ground state.", "At its size, the gap in r²SCAN is typically 20 to 40% too narrow, by our tests, and can be under half the real one."]}, "run_times": {"this_property": ["r²SCAN DFPT Γ-point phonons, permittivity and Born charges with their ground state (14 atoms, 5×5×5 k-mesh, further k-points of its own for the field's response): 55 s on 16 vCPUs (Intel Xeon).", "r²SCAN DFPT Raman tensors and χ⁽²⁾ with their ground state (14 atoms, 4×4×4 k-mesh, further k-points of its own for the field's response): 90 s on 16 vCPUs (Intel Xeon).", "Together these used 39 vCPU-minutes."]}}